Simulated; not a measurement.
{"formula": "CaCuSn3", "space_group": "Cmmm", "property": "plasma frequency and Fermi velocity", "method": {"name": "r²SCAN", "program": "The DFT code and BoltzTraP2 26.3.1", "known_error": "In our tests on 28 metals, its plasma frequencies missed the measured ones by 13% in the median and were mostly too high, most of all in the magnets Fe and FeSn, at 1.7 and 2.6 times the measured."}, "notes": ["BoltzTraP2 interpolated the bands from 983 irreducible k-points. The sums over the Fermi surface are at 300 K, without spin–orbit coupling. The plasma frequency is Drude's, unscreened. All electrons are taken to have one mean free path λ, which isn't calculated. Correlations that make electrons heavier are left out.", "The remaining notes are on the crystal's structure and ground state.", "r²SCAN puts grey tin, the reference for Sn, about 0.1 eV per atom too far below white tin, the metal (against the real difference in Mehl et al., arXiv:2010.07168). So a metal's formation energy can be about 0.1 eV too high for each Sn atom, as our fit to measured intermetallics also finds, with a wide scatter. That changes its energy above the hull only where elemental Sn is a competing phase."], "values": {"plasma_frequency_eV": 4.35, "rms_fermi_velocity_1e5_m_per_s": 7.71, "resistivity_times_mean_free_path_1e-16_ohm_m2": 21.5, "lowest_plasma_frequency_eV": 2.37, "highest_plasma_frequency_eV": 5.06, "resistivity_times_mean_free_path_along_best_axis_1e-16_ohm_m2": 16.2, "resistivity_times_mean_free_path_along_worst_axis_1e-16_ohm_m2": 60.0}, "structure": {"cell": {"a": 4.545, "b": 24.104, "c": 4.56}, "sites": [["Ca", "4i", 0, 0.1696, 0], ["Cu", "4j", 0, 0.3879, 0.5], ["Sn", "4i", 0, 0.4408, 0], ["Sn", "4j", 0, 0.0595, 0.5], ["Sn", "4j", 0, 0.2841, 0.5]], "relaxed_in": "r²SCAN", "starting_structure": "a calculated one from the Alexandria database"}, "ground_state": {"method": "r²SCAN", "program": "dft", "energy_above_hull_meV_per_atom": 29, "magnetic_order": "none"}, "notes_on_the_results": {"notes": ["The plasma frequency is 5.06 eV along a, 5.05 along c and 2.37 along b, with a root mean square of 4.35. On their own k-mesh, these sums have 0.30 states per eV and atom at the Fermi level.", "The resistivity times λ is 16.2 × 10⁻¹⁶ Ω m² along a, 16.4 along c and 60.0 along b, with a harmonic mean of 21.5."]}, "run_times": {"this_property": ["r²SCAN single point with band energies, 7 runs (10 atoms, 243 k-points): from 10 s (bands at 68 k-points) to 30 s (bands at 983 k-points) on 16 vCPUs (AMD EPYC), summing to 2.5 min.", "BoltzTraP2, band interpolation and Boltzmann transport, 4 runs (10 atoms): from 4 s (5 bands, 68 irreducible k-points) to 8 s (6 bands, 983 irreducible k-points) on 4 vCPUs (Intel Xeon), summing to 24 s.", "Together these used 42 vCPU-minutes."]}}